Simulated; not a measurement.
{"reaction": "SbMe2(OMe) → SbMe2 + OMe", "what": "Loss of OMe from methoxodimethylantimony as a radical, in the gas", "ligands": {"Me": "methyl", "OMe": "methoxo"}, "about": "Each species is calculated as one uncharged molecule in vacuum, in its lowest form found, whatever its form in a real solid, liquid or vapour. Molecules are chosen to fill series, and some have never been made.", "series": ["Loss of OMe from MMe2(OMe) as a radical, in the gas", "Loss of X from SbMe2X as a radical, in the gas", "Loss of OMe from Sb(OMe)Z2 as a radical, in the gas"], "method": {"program": "The DFT code, in Gaussian basis sets, with all electrons and scalar relativity (X2C).", "structures": "Shapes, conformers and spins were searched with the learned potential OrbMol-v2. The lowest few of each spin were then relaxed in PBE0-D3(BJ), which also gave the harmonic vibrations. That used x2c-TZVPPall on C and H, and the energies' basis on other atoms.", "energies": "Single points on those structures, each with a search for lower electronic states, in x2c-TZVPPall (quadruple zeta from K on) with added diffuse functions, and with no counterpoise correction. Open shells are unrestricted, and so is a singlet where that lowers it. Each species has the spin that is lowest in ωB97M-V, which is the main method. ωB97M(2) is a double hybrid.", "CCSD(T)": "On restricted Hartree–Fock orbitals, in x2c-TZVPPall, plus MP2's change on going to x2c-QZVPPall with added diffuse functions. Hf to Hg instead have cc-pwCVTZ-PP and cc-pwCVQZ-PP, with core potentials. The valence is correlated, with any shells just under it, and the rest is frozen. It isn't extrapolated to a complete basis.", "thermal_terms": "An ideal gas at 1 bar, of rigid rotors with PBE0-D3(BJ)'s unscaled harmonic vibrations. The entropy of modes under about 100 cm⁻¹ is damped by Grimme's formula. Only one conformer counts, so entropies and free energies of floppy molecules are rough. All the methods share these terms, and the spin–orbit shift.", "charges_and_bond_orders": "Intrinsic charges and spin populations come from the DFT code's own form of intrinsic atomic orbitals, and bond orders are Wiberg–Mayer indices in similar orbitals.", "spin_orbit_coupling": "Its shift is that of self-consistent two-component PBE0, in a triple-zeta basis with spin–orbit core potentials on heavy atoms. A light degenerate radical has its first-order lowering instead, and a free F, Cl or Br atom has its hydride's shift plus that lowering (an atom's from the DFT code's built-in PBE atom)."}, "check_against_measurements": "This reaction counts as unchecked, as the check had too few cases like it. On 36 measured main-group bond enthalpies (nearly all to H, halogens or alkyls, and none of them to Ga or In), ωB97M-V is off by a mean of 10 kJ/mol (3.1%), and passes the marks that were set beforehand.", "check_of_the_search": "Of 139 random reactions that were searched again, with 2.5 times the effort and other random starts, 0 of 263 species and 2 of 32 saddles came out over 4 kJ/mol lower. The largest fall in a barrier was 41 kJ/mol (13%). The reaction enthalpies moved by a mean of 0.1 kJ/mol (0.04%). That leaves out 1 whose repeat hadn't ended.", "products_less_reactants": {"enthalpy_at_298_K_kJ_per_mol": {"ωB97M-V": 283.9, "PBE0-D3(BJ)": 271.6, "r²SCAN-D4": 269.5, "ωB97M(2)": 295.5, "CCSD(T)": 293.4}, "agreement": "The 5 values agree on its sign. They span 26 kJ/mol, or 9% of ωB97M-V's.", "its_parts_kJ_per_mol": {"ωB97M-V electronic energy": 298.7, "spin–orbit shift": -1.7, "PBE0-D3(BJ) zero-point energy": -14.8, "heating to 298 K": 1.7}, "PBE0-D3(BJ)_entropy_at_298_K_J_per_mol_K": 156, "ωB97M-V_Gibbs_energy_at_1_bar_kJ_per_mol": {"298 K": 237, "500 K": 204, "700 K": 172}, "D3(BJ)_dispersion's_part_of_PBE0's_value_kJ_per_mol": 8.5}, "the_broken_bond_in_PBE0-D3(BJ)": {"ligand": "OMe", "distances_Å": {"Sb–O": 1.979}, "bond_order": 0.73, "relaxed_force_constant_N_per_m": 294, "ligand's_intrinsic_charge_e": -0.5, "ligand's_Bader_charge_e": -0.65, "electronic_energy_to_part_the_unrelaxed_fragments_kJ_per_mol": 292, "their_relaxation_afterwards_kJ_per_mol": {"the rest": -1, "the ligand": -5}}, "ceilings_on_the_rate": {"method": "A rough ceiling, as no path was searched: the equilibrium constant, times the rate at which the two products would rejoin if every collision of hard spheres 5 Å across did so, and at most kT/h. A barrier to rejoining, a change of spin or the need to line up makes the real rate lower, perhaps by powers of ten. It's the forward rate alone, in the high-pressure limit, so a small molecule at a reactor's pressure can be far slower, and a surface far faster. The rates aren't checked against measurements, and an error of 10 kJ/mol changes one 8-fold at 300 °C. The methods share their entropies, whose error can be tenfold too, and isn't in the spread.", "200 °C": {"log10_of_the_rate_per_s": {"ωB97M-V": -13.2, "PBE0-D3(BJ)": -11.8, "r²SCAN-D4": -11.6, "ωB97M(2)": -14.5, "CCSD(T)": -14.2}, "spread_across_methods_in_powers_of_ten": 2.9, "in_ωB97M-V": {"set_by": "the products' parting", "ΔH_kJ_per_mol": 283, "log10_of_the_prefactor_of_exp(−ΔH/RT)_per_s": 18.0}}, "300 °C": {"log10_of_the_rate_per_s": {"ωB97M-V": -7.7, "PBE0-D3(BJ)": -6.6, "r²SCAN-D4": -6.4, "ωB97M(2)": -8.8, "CCSD(T)": -8.6}, "spread_across_methods_in_powers_of_ten": 2.4, "in_ωB97M-V": {"set_by": "the products' parting", "ΔH_kJ_per_mol": 282, "log10_of_the_prefactor_of_exp(−ΔH/RT)_per_s": 18.0}}, "400 °C": {"log10_of_the_rate_per_s": {"ωB97M-V": -3.9, "PBE0-D3(BJ)": -2.9, "r²SCAN-D4": -2.8, "ωB97M(2)": -4.8, "CCSD(T)": -4.6}, "spread_across_methods_in_powers_of_ten": 2.0, "in_ωB97M-V": {"set_by": "the products' parting", "ΔH_kJ_per_mol": 281, "log10_of_the_prefactor_of_exp(−ΔH/RT)_per_s": 17.9}}}, "species": [{"species": "SbMe2(OMe)", "name": "methoxodimethylantimony", "formula": "C3H9OSb", "spin": "singlet", "starts_relaxed": {"by the learned potential": 24, "by DFT, until clearly higher": 3}, "in_PBE0-D3(BJ)": {"bonds_to_the_centre": [{"ligand": "Me", "count": 1, "distances_Å": {"Sb–C": 2.138}, "bond_order": 0.95, "relaxed_force_constant_N_per_m": 219, "ligand's_intrinsic_charge_e": -0.24}, {"ligand": "Me", "count": 1, "distances_Å": {"Sb–C": 2.151}, "bond_order": 0.93, "relaxed_force_constant_N_per_m": 207, "ligand's_intrinsic_charge_e": -0.26}, {"ligand": "OMe", "count": 1, "distances_Å": {"Sb–O": 1.979}, "bond_order": 0.73, "relaxed_force_constant_N_per_m": 294, "ligand's_intrinsic_charge_e": -0.5}], "angles_degrees": {"C–Sb–C": [94], "C–Sb–O": [91, 95]}, "centre's_charge_e": {"intrinsic": 0.99, "Bader": 1.35}, "dipole_moment_D": 1.16, "highest_filled_level_eV": -6.59, "orbital_gap_eV": 6.01, "zero_point_energy_kJ_per_mol": 298.0, "entropy_at_298_K_J_per_mol_K": 400, "strongest_harmonic_infrared_bands_[cm⁻¹,km/mol]": [[548, 52], [1116, 206], [2981, 97], [3031, 50], [3088, 34]], "atoms_Å": "Sb 0.000 0.000 0.000; C 1.089 -1.686 0.736; H 2.149 -1.497 0.565; H 0.788 -2.591 0.211; H 0.904 -1.810 1.803; C 1.039 1.411 1.246; H 0.797 2.430 0.946; H 0.743 1.273 2.287; H 2.111 1.242 1.144; C 0.914 1.099 -2.548; O 1.229 0.171 -1.542; H 1.023 2.137 -2.206; H 1.607 0.947 -3.379; H -0.106 0.975 -2.934"}}, {"species": "SbMe2", "name": "dimethylantimony", "formula": "C2H6Sb", "spin": "doublet", "⟨S²⟩_in_ωB97M-V": 0.754, "starts_relaxed": {"by the learned potential": 16, "by DFT, until clearly higher": 1}, "in_PBE0-D3(BJ)": {"bonds_to_the_centre": [{"ligand": "Me", "count": 2, "distances_Å": {"Sb–C": 2.16}, "bond_order": 0.97, "relaxed_force_constant_N_per_m": 205, "ligand's_intrinsic_charge_e": -0.23}], "angles_degrees": {"C–Sb–C": [93]}, "centre's_charge_e": {"intrinsic": 0.46, "Bader": 0.7}, "centre's_intrinsic_spin_population": 1.01, "dipole_moment_D": 0.82, "highest_filled_level_eV": -5.53, "orbital_gap_eV": 3.17, "zero_point_energy_kJ_per_mol": 187.7, "entropy_at_298_K_J_per_mol_K": 322, "strongest_harmonic_infrared_bands_[cm⁻¹,km/mol]": [[522, 40], [838, 24], [1455, 16], [3054, 23], [3163, 12]], "atoms_Å": "Sb 0.000 0.000 0.000; C 1.793 -0.312 -1.163; H 2.605 0.291 -0.754; H 2.077 -1.364 -1.120; H 1.621 -0.027 -2.200; C 0.912 -0.697 1.830; H 0.193 -0.646 2.646; H 1.244 -1.728 1.705; H 1.774 -0.073 2.070"}}, {"species": "OMe", "name": "methoxyl radical", "formula": "CH3O", "smiles": "C[O]", "spin": "doublet", "⟨S²⟩_in_ωB97M-V": 0.754}], "run_times": ["search over shapes, conformers and spins, with the learned potential OrbMol-v2, 3 runs (5 to 14 atoms): 16 to 58 s each on 4 vCPUs (AMD EPYC).", "PBE0-D3(BJ) relaxations and vibrations, in the DFT code, 3 runs (5 to 14 atoms): 26 to 316 s each on 4 vCPUs (AMD EPYC).", "single points in four functionals, with PBE0's charges and bond orders, in the DFT code, 3 runs (5 to 14 atoms): 17 to 144 s each on 4 vCPUs (AMD EPYC).", "PBE0 single points without and with spin–orbit coupling, in the DFT code, 3 runs (5 to 14 atoms): 7 to 20 s each on 4 vCPUs (AMD EPYC).", "CCSD(T) in a triple-zeta basis, and MP2 in a quadruple-zeta one, in the DFT code (14 atoms): 56 s on 16 vCPUs (AMD EPYC).", "CCSD(T) in a triple-zeta basis, and MP2 in a quadruple-zeta one, in the DFT code (9 atoms): 71 s on 8 vCPUs (Intel Xeon).", "CCSD(T) in a triple-zeta basis, and MP2 in a quadruple-zeta one, in the DFT code (5 atoms): 16 s on 4 vCPUs (AMD EPYC).", "PBE0-D3(BJ) single points of the two unrelaxed fragments, in the DFT code (9 atoms): 10 s on 4 vCPUs (AMD EPYC)."]}